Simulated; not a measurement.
{"formula": "CaU2O6", "space_group": "Immm", "property": "orbital make-up of the electronic states", "method": {"name": "r²SCAN+U (U = 1 eV on uranium), with Löwdin's projections of the states", "program": "dft", "known_error": "We haven't tested it with a U on an f shell, and without a U another choice of orbitals often changes a share by 10 to 60% of itself, and typically moves a centre by 0.1 eV, or by 0.3 for an early metal's d and 0.7 for a metal's p."}, "notes": ["The DFT code projects the states on free atoms' orbitals, made orthogonal by Löwdin's method, and our own script averages over energy, so counts and shares are approximate.", "A shell's centre is the mean energy of the middle 80% of its filled states, over all its element's atoms, and its marks are the means around their 10% and 90% points. Its count includes its share of the bonds, so a formally empty shell has one too.", "What a shell has below the lowest energy that is counted, as in the 2s bands of N, O and F, is left out, so its count can be short.", "Energies are from the valence-band top, and states are counted down to −12 eV. A shell may have gaps between its marks, so its centre is a mean and needn't be a level. Weight in a distant band can pull a mark far out, and the centre too.", "The U lowers the filled states of the shell that it acts on and raises the empty ones, so these figures depend on its size.", "In reality the 5f states of U are much changed by spin–orbit coupling and by correlation, which are left out, so their figures are only a rough guide.", "The shares of the highest filled and the lowest empty state are means over any states that are degenerate with them. Those within 0.3 eV can differ, since a flatter band nearby can outweigh that state.", "The rest of the states lies in shells that aren't named, such as most elements' outer s, or in no orbital, as between the atoms. Most metals' empty p shells aren't projected on, so their neighbours' counts and shares take in part of that weight.", "The empty d shell of Ca is projected on for the shares, and not for the counts.", "The d shells of Ca and U are wide enough to take in part of the neighbours' states, so their weight in the filled states can be too high.", "The remaining notes are on the crystal's structure and ground state.", "The ground state's moments on uranium are the spins alone, without the orbital moments that spin–orbit coupling brings. The real moments on uranium, and their order, may be quite different, or they may vanish.", "In our tests on UO₂, CeO₂ and CeF₃, the gap in r²SCAN+U was about 1 to 3 eV too narrow (against the measured gaps in Chen and Kaltsoyannis, J. Phys. Chem. C 126, 11426, 2022; Lukens et al., Chemical Science, 2023; and Itoh et al., Journal of Luminescence, 2009).", "With spin–orbit coupling a gap in r²SCAN+U is usually too narrow, so it needn't be nearer the real one than the gap without.", "r²SCAN+U can choose the wrong magnetic order, or give one to a crystal that really has none."], "caution": "The crystal's structure or ground state is in some doubt; see the notes after the results.", "structure": {"cell": {"a": 4.022, "b": 5.338, "c": 10.8}, "sites": [["Ca", "2a", 0, 0, 0], ["U", "4i", 0, 0, 0.3325], ["O", "4h", 0, 0.2335, 0.5], ["O", "8l", 0, 0.2589, 0.1771]], "relaxed_in": "r²SCAN+U (U = 1 eV on uranium)", "starting_structure": "a calculated one, made by putting other elements into a structure from the Materials Project or the Crystallography Open Database and relaxing it with the learned potential PET-OMat"}, "values": {"filled_shells": {"U 6d": {"electrons_per_atom": 1.5, "centre_eV": -4.52, "lower_mark_eV": -5.5, "upper_mark_eV": -2.9}, "U 5f": {"electrons_per_atom": 2.5, "centre_eV": -1.9, "lower_mark_eV": -4.0, "upper_mark_eV": -0.1}, "O 2p": {"electrons_per_atom": 4.7, "centre_eV": -3.27, "lower_mark_eV": -5.0, "upper_mark_eV": -1.8}}, "shares_within_0.3_eV_of_the_valence_band_top_percent": {"U 5f": 84, "O 2p": 14, "U 6d": 1, "the rest": 1}, "shares_within_0.3_eV_of_the_conduction_band_bottom_percent": {"U 5f": 89, "O 2p": 5, "U 6d": 2, "Ca 3d": 1, "the rest": 2}, "shares_of_the_highest_filled_state_percent": {"U 5f": 82, "O 2p": 17, "the rest": 1}, "shares_of_the_lowest_empty_state_percent": {"U 5f": 90, "Ca 3d": 3, "U 6d": 3, "O 2p": 2, "the rest": 1}}, "ground_state": {"method": "r²SCAN+U", "program": "dft", "energy_above_hull_meV_per_atom": 1, "magnetic_order": "antiferromagnetic"}, "notes_on_the_results": {"notes": ["The remaining notes are on the crystal's structure and ground state.", "The electrons with a U may settle in several states, and this is the lowest that a search found in this cell."]}, "run_times": {"this_property": ["r²SCAN+U single point with density of states, 2 runs (18 atoms, 100 k-points, 900-point k-mesh for the density of states, spin-polarised): 80 to 87 s each on 16 vCPUs (Intel Xeon).", "Of these, the runs added for the analysis of the shells (methods run: r²SCAN+U) used 21 vCPU-minutes.", "Of these, the runs added for the analysis of the band edges (methods run: r²SCAN+U) used 23 vCPU-minutes.", "A calculation may also rest on runs that weren't added for it."]}}